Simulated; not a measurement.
{"material": "amorphous Hf₄₈Y₂₀Al₁₇La₁₅ oxide", "nominal_atomic_percent": {"Al": 6.2, "Hf": 17.52, "La": 5.47, "O": 63.5, "Y": 7.3}, "how_its_cells_were_made": "The learned potential PET-MAD-S 1.6 cooled 6 melts of about 99 atoms (starting temperature 4200 to 4500 K) at 93 to 99 K/ps, with its pressure corrected to DFT's, to 45% of their starting temperature, and then to 300 K in a few ps. VASP, in r²SCAN+rVV10 without spin, then relaxed each glass's atoms and volume at 0 K. Springs kept the hot anions from pairing. So fast a quench leaves more disorder than a real glass has, and the composition may really crystallise or unmix.", "cell": "Number 5 of 6. One cell's values scatter about the glass's.", "atoms_in_the_cell": {"Al": 7, "Hf": 17, "La": 6, "O": 64, "Y": 7}, "structure": {"method": "A learned potential's quench, last relaxed in r²SCAN+rVV10 by our DFT code.", "cubic_cell_side_angstrom": 10.9, "positions_angstrom": {"Al": [[0.28, 0.79, 9.37], [10.17, 4.76, 3.96], [9.0, 10.16, 8.31], [2.37, 8.26, 0.59], [5.77, 2.68, 10.8], [6.69, 9.66, 6.17], [8.03, 6.02, 0.26]], "Hf": [[1.14, 8.66, 8.46], [6.79, 8.83, 9.63], [4.9, 4.26, 5.35], [5.4, 9.71, 1.75], [5.95, 1.29, 4.04], [6.15, 1.65, 7.94], [3.58, 2.41, 2.03], [0.38, 5.66, 9.91], [6.24, 5.15, 8.28], [0.05, 7.82, 3.83], [0.1, 0.04, 6.14], [2.04, 2.99, 4.95], [8.88, 3.22, 9.67], [3.87, 7.01, 8.63], [7.78, 3.64, 2.63], [8.31, 0.83, 0.74], [9.06, 7.28, 7.05]], "La": [[1.46, 5.84, 6.44], [3.06, 3.42, 9.13], [9.93, 8.71, 0.58], [8.61, 3.26, 6.0], [4.15, 7.78, 4.9], [2.08, 5.56, 2.42]], "O": [[7.51, 4.81, 9.99], [4.56, 5.69, 7.06], [2.57, 7.77, 7.2], [3.52, 9.97, 4.33], [7.29, 10.5, 7.67], [1.71, 10.35, 7.42], [6.19, 3.64, 6.84], [10.06, 1.67, 10.39], [10.76, 5.98, 2.91], [0.08, 9.81, 4.42], [1.66, 1.03, 5.17], [2.99, 3.22, 6.72], [4.1, 2.54, 4.13], [6.63, 3.19, 4.36], [0.54, 10.03, 9.91], [5.41, 9.87, 10.64], [7.08, 7.5, 0.14], [8.56, 8.35, 8.7], [5.48, 3.29, 9.14], [0.24, 4.03, 5.3], [9.67, 6.36, 0.04], [8.09, 2.45, 8.05], [2.06, 1.16, 1.52], [10.19, 9.26, 7.12], [1.0, 7.57, 10.49], [10.32, 4.22, 8.81], [4.43, 0.77, 8.44], [7.03, 1.62, 10.23], [9.79, 3.27, 3.12], [8.54, 10.29, 10.12], [5.87, 7.48, 8.52], [2.22, 5.62, 8.84], [1.8, 1.58, 9.46], [10.26, 6.8, 5.45], [3.02, 8.64, 9.64], [3.28, 9.66, 1.26], [1.04, 8.52, 2.02], [8.46, 5.04, 4.29], [5.61, 5.81, 4.39], [4.77, 5.61, 9.84], [9.12, 8.35, 2.98], [6.85, 10.44, 4.57], [5.02, 9.26, 6.48], [0.97, 4.33, 0.35], [5.63, 8.02, 2.8], [7.67, 8.19, 5.8], [6.03, 3.43, 1.45], [8.01, 5.61, 7.35], [4.18, 1.97, 0.09], [1.9, 7.31, 4.4], [9.44, 1.04, 5.34], [4.9, 0.69, 2.42], [7.63, 1.5, 2.75], [5.56, 1.2, 6.07], [10.13, 0.67, 7.97], [3.41, 6.97, 1.14], [7.38, 10.14, 1.63], [3.68, 4.29, 1.43], [7.46, 5.6, 1.87], [10.01, 0.29, 1.79], [2.99, 4.9, 4.72], [8.71, 3.05, 0.86], [1.77, 3.19, 2.94], [10.89, 6.94, 8.11]], "Y": [[1.93, 10.4, 2.99], [3.59, 0.05, 6.4], [8.87, 10.58, 3.6], [3.29, 0.06, 10.23], [5.21, 5.79, 1.08], [0.16, 2.49, 1.44], [7.45, 7.0, 3.75]]}}, "density": {"method": "The volume that VASP's r²SCAN+rVV10 gave after the learned potential's quench.", "known_error": "It was 4% from the measured density (root mean square) in 45 oxide glasses and dense films.", "g_per_cm3": 7.31}, "thermal_conductivity": {"method": "Calculated by the harmonic theory of Allen and Feldman, in r²SCAN+rVV10 without spin, by our plane-wave PAW DFT code. That relaxed the cell's atoms again at its volume, to 0.003 eV/Å, and found its force constants by perturbation theory, at 500 eV and Γ. They were interpolated to 4×4×4 wavevectors, with the long-ranged forces of the Born charges. A mode's diffusivity sums its couplings to the others by the heat flux, and we gave that sum's delta function a Gaussian's standard deviation of 1.1 meV, which is four spacings of the lower half of the modes. The modes have Bose–Einstein statistics, and the structure is frozen at every temperature. Anharmonicity, the long free paths of sound waves, any electrons' heat and a film's interfaces are left out.", "known_error": "It usually reads low, and it failed its check on films. For about 55 bulk oxide glasses at room temperature, it gave a median 0.8 of the measured value, and 0.65 to 1.1 for eight in ten. About a quarter of those were measured as diffusivities, which we multiplied by our own heat capacities. For 19 oxide and nitride films the median was 0.8 too, but that range was 0.5 to 1.6, and it predicted the changes between one laboratory's films no better than assuming none. In–Zn and In–Ga–Zn oxides read 0.45 to 0.75, and no oxide of Hf or Zr could be checked. Other temperatures are nearly unchecked, and the cold values can be much lower still, as Si₃N₄'s was at 100 K.", "at_300_k_w_per_m_k": 0.854, "along_x_y_and_z_at_300_k_w_per_m_k": [0.854, 0.869, 0.838], "by_temperature_w_per_m_k": {"100 K": 0.42, "150 K": 0.584, "200 K": 0.705, "250 K": 0.792, "300 K": 0.854, "400 K": 0.93, "500 K": 0.972, "600 K": 0.998}}, "dielectric_response": {"method": "Perturbation theory in r²SCAN+rVV10 by our DFT code, on a shifted 2×2×2 mesh, with the ions' part from the harmonic modes at Γ. One soft mode can dominate that part in a cell.", "known_error": "These weren't themselves checked against measurements. In 356 oxide cells both constants were a median 2% above those of a method in VASP, whose static constant erred by about 25% against measured oxides. That one was 1.6 to 1.8 times too high for five of nine films with much La or Zr, and only 0.4 to 0.6 of the four highest measured constants, those of Nb₂O₅, SrTa₂O₆, LaLuO₃ and a bismuth borate.", "electronic_dielectric_constant": 4.08, "static_dielectric_constant": 21.1, "mean_born_charges_e": {"Al": 2.88, "Hf": 4.85, "La": 4.14, "O": -2.42, "Y": 3.89}}, "run_times": ["r²SCAN+rVV10 relaxation, perturbation theory with a field and Allen–Feldman sums in our DFT code (101 atoms): 766 s on 16 vCPUs (AMD EPYC)."]}